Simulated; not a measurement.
{"formula": "SrMnO3", "space_group": "C2/c", "property": "altermagnetism and spin splitting", "method": {"name": "r²SCAN+U (U = 1.7 eV on Mn)", "program": "dft", "known_error": "Its classing of a given order agreed with a second analysis for all 137 antiferromagnets in our tests, so it is as sure as the calculated order and structure."}, "notes": ["The remaining notes are on the crystal's structure and ground state.", "In our tests on oxides, the gap in r²SCAN with a U missed measured ones by 0.5 eV on average, and was about as often too wide as too narrow.", "r²SCAN+U can choose the wrong magnetic order, or give one to a crystal that really has none."], "values": {"is_altermagnet": false, "largest_spin_moment_within_a_sphere_μB": 2.52, "best_other_order_less_best_altermagnet_meV_per_magnetic_atom": -1.9}, "measured": ["Measured on SrMnO3 (Pm-3m): ordered moment 2.6 μB (for Mn, 77 K, neutron diffraction).", "Measured on SrMnO3 (cubic perovskite, Pm-3m): ordered moment 2.6 μB (for Mn)."], "structure": {"cell": {"a": 5.525, "b": 9.445, "c": 4.849, "beta": 99.3}, "sites": [["Sr", "4e", 0, 0.3323, 0.25], ["Mn", "4a", 0, 0, 0], ["O", "4e", 0, 0.8455, 0.25], ["O", "8f", 0.2318, 0.0771, 0.2963]], "relaxed_in": "r²SCAN+U (U = 1.7 eV on Mn)", "starting_structure": "a calculated one from the Alexandria database"}, "ground_state": {"method": "r²SCAN+U", "program": "dft", "energy_above_hull_meV_per_atom": 45, "magnetic_order": "antiferromagnetic"}, "notes_on_the_results": {"notes": ["In the calculated order, spins are opposed in all of the Mn–Mn pairs at 2.42 Å. The real crystal's pattern can be another.", "It isn't an altermagnet, since a translation takes one spin's atoms to the other's, which makes the two spins' bands the same at every k-point. Of the orders that were searched, the best altermagnet lies 1.9 meV per Mn higher. That compares the best order of each sort on the structure and k-points of the search's rougher runs, and so leaves out what each gains by relaxing.", "The remaining notes are on the crystal's structure and ground state.", "The crystal lies 45 meV per atom above another structure of this formula, one from the Materials Project in space group C222_1."]}}